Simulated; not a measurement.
{"formula": "Ca(OH)2", "space_group": "C2/c", "property": "Seebeck coefficient against doping and temperature", "of": {"carriers": "electrons"}, "method": {"name": "Boltzmann equation at a constant relaxation time, on HSE06's bands with spin–orbit coupling, as our own script fitted them to its levels and r²SCAN's", "program": "The DFT code and BoltzTraP2 26.3.1", "known_error": "In our only tests with gaps over 1 eV in r²SCAN, on three oxides and TiCoSb, whose gaps reach 2.2 eV, it fell short of all 14 measured coefficients, typically by a third."}, "notes": ["BoltzTraP2 interpolated the bands from 157 k-points that symmetry leaves distinct, and misses further points near the edges by about 1 meV.", "Each mass is that of one parabolic band with as many electrons and the same conductivity or Seebeck coefficient.", "The values without an axis are for grains of all orientations side by side. In so low a symmetry the axes are the conductivity's principal ones, which are found anew at each doping and temperature.", "While one sign of carrier conducts, the coefficient depends on how the relaxation time changes with energy, and not on its length. The second set of values has scattering in proportion to the density of states, which in doped crystals missed measurements by more, nearly always falling short, and sometimes had the wrong sign.", "The highest power factor is sought among the dopings of 10¹⁷ to 10²¹ per cm³ that give the coefficient the carriers' own sign, and leave the Fermi level within 0.5 eV of the gap.", "Doping only moves the Fermi level in the static crystal's bands, which is crude at 10²¹ per cm³. Phonon drag and polarons are left out, and whether the crystal can be so doped or so heated isn't calculated.", "The remaining notes are on the crystal's structure and ground state.", "The gap in r²SCAN is typically 20 to 30% too narrow, by our tests."], "caution": "Some of these results are doubtful; see the notes after them.", "values": {"net_doping_per_cm3": [1e+18, 1e+19, 1e+20, 1e+21], "seebeck_coefficient_microvolt_per_K": {"300 K": [-400, -209, -67, null], "600 K": [-490, -295, -122, null], "900 K": [-544, -347, -164, null]}, "seebeck_coefficient_with_scattering_by_density_of_states_microvolt_per_K": {"300 K": [-350, -166, -43, null], "600 K": [-441, -248, -85, null], "900 K": [-493, -297, -120, null]}, "seebeck_coefficient_by_axis_microvolt_per_K": {"best conducting": {"300 K": [-400, -209, -67, null], "600 K": [-490, -295, -122, null], "900 K": [-544, -347, -164, null]}, "second": {"300 K": [-400, -209, -67, null], "600 K": [-490, -295, -122, null], "900 K": [-544, -347, -164, null]}, "third": {"300 K": [-400, -209, -67, null], "600 K": [-490, -294, -121, null], "900 K": [-543, -346, -163, null]}}, "conductivity_over_relaxation_time_1e18_per_ohm_m_s": {"300 K": [0.057, 0.57, 5.5, null], "600 K": [0.056, 0.55, 5.4, null], "900 K": [0.054, 0.54, 5.2, null]}, "conductivity_over_relaxation_time_by_axis_1e18_per_ohm_m_s": {"best conducting": {"300 K": [0.061, 0.6, 5.8, null], "600 K": [0.059, 0.59, 5.7, null], "900 K": [0.057, 0.57, 5.6, null]}, "second": {"300 K": [0.056, 0.56, 5.4, null], "600 K": [0.055, 0.54, 5.3, null], "900 K": [0.053, 0.53, 5.1, null]}, "third": {"300 K": [0.055, 0.55, 5.2, null], "600 K": [0.053, 0.53, 5.1, null], "900 K": [0.052, 0.52, 5.0, null]}}, "fermi_level_above_the_conduction_band_bottom_eV": {"300 K": [-0.05, 0.02, 0.15, null], "600 K": [-0.17, -0.04, 0.14, null], "900 K": [-0.3, -0.11, 0.12, null]}, "conductivity_mass_in_electron_masses": {"300 K": [0.49, 0.49, 0.52, null], "600 K": [0.51, 0.51, 0.53, null], "900 K": [0.52, 0.52, 0.54, null]}, "seebeck_mass_in_electron_masses": {"300 K": [0.48, 0.48, 0.49, null], "600 K": [0.49, 0.49, 0.49, null], "900 K": [0.49, 0.49, 0.5, null]}, "highest_power_factor_over_relaxation_time_1e10_W_per_m_K2_s": {"300 K": 2.9, "600 K": 8.0, "900 K": 14}, "doping_at_that_power_factor_per_cm3": {"300 K": 3e+19, "600 K": 8e+19, "900 K": 1e+20}, "seebeck_coefficient_at_that_power_factor_microvolt_per_K": {"300 K": -130, "600 K": -134, "900 K": -137}, "gap_of_these_bands_eV": 6.25}, "structure": {"cell": {"a": 9.551, "b": 7.06, "c": 6.177, "beta": 111.8}, "sites": [["Ca", "8f", 0.183, 0.1305, 0.2169], ["O", "8f", 0.0994, 0.171, 0.527], ["O", "8f", 0.1576, 0.4097, 0.9974], ["H", "8f", 0.0418, 0.2512, 0.5905], ["H", "8f", 0.0824, 0.4954, 0.4253]], "relaxed_in": "r²SCAN", "starting_structure": "a calculated one from the Open Quantum Materials Database"}, "ground_state": {"method": "r²SCAN", "program": "dft", "energy_above_hull_meV_per_atom": 20, "magnetic_order": "none"}, "notes_on_the_results": {"notes": ["The bands are r²SCAN's, corrected by a fit to HSE06's own levels at 41 k-points. Near the edges the fit misses a point that is left out of it by about 2 meV, on average.", "The bands have a gap of 6.25 eV, against a gap of 5.14 eV in r²SCAN with spin–orbit coupling.", "Within 0.3 eV of their bottom, the conduction bands have minima at Γ (one valley).", "A null Seebeck coefficient at one doping is where the Fermi level would lie over 0.5 eV beyond the gap, which wasn't calculated.", "The remaining notes are on the crystal's structure and ground state.", "The crystal lies 20 meV per atom above another structure of this formula, a measured one (COD 1001769) in space group P-3m1."]}, "run_times": {"this_property": ["r²SCAN+SOC single point with band energies, 4 runs (20 atoms, 48 k-points): from 10 s (bands at 10 k-points) to 34 s (bands at 82 k-points) on 16 vCPUs (Intel Xeon), summing to 84 s.", "Gaussian-process model of a hybrid's correction to the bands, 3 runs: 1 to 2 s each on 4 vCPUs (Intel Xeon), summing to 5 s.", "HSE06+SOC single point with band energies, 2 runs (20 atoms, 3×3×3 k-mesh, light settings): 96 s (bands at 13 k-points) and 1.8 min (bands at 18 k-points) on 16 vCPUs (Intel Xeon).", "BoltzTraP2, band interpolation and Boltzmann transport (20 atoms, 13 bands, 157 irreducible k-points): 7 s on 4 vCPUs (Intel Xeon).", "BoltzTraP2, band interpolation and search for valleys (20 atoms, 13 bands, 157 irreducible k-points): 2 s on 4 vCPUs (Intel Xeon).", "Together these used 78 vCPU-minutes."]}}